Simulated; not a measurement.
{"formula": "BaRu2Ga2B", "space_group": "P4/mmm", "property": "electric field gradients and quadrupole couplings", "method": {"name": "r²SCAN", "program": "dft", "known_error": "In our tests on 74 crystals, 83 quadrupole couplings of various elements lay typically 10% from the measured ones, and within 25% four times in five, though small ones can be far off."}, "notes": ["The gradients are for atoms at rest. Vzz is the tensor's principal value of largest size. A coupling is the size of eQVzz/h, for the isotope's tabulated quadrupole moment Q (Stone, IAEA, INDC(NDS)-0833, 2021)."], "caution": "Some of these results are doubtful; see the notes after them.", "structure": {"cell": {"a": 4.221, "c": 6.106}, "sites": [["Ba", "1a", 0, 0, 0], ["Ru", "2e", 0, 0.5, 0.5], ["Ga", "2h", 0.5, 0.5, 0.2651], ["B", "1b", 0, 0, 0.5]], "relaxed_in": "r²SCAN", "starting_structure": "a calculated one, made by putting other elements into a structure from the Materials Project or the Crystallography Open Database and relaxing it with the learned potential PET-OMat"}, "values": {"sites": {"Ba": {"Vzz_1e21_V_per_m2": -15.1, "asymmetry": 0.0, "isotope": "137Ba", "quadrupole_coupling_size_MHz": 85.9, "highest_NQR_line_MHz": 43.0}, "Ru": {"Vzz_1e21_V_per_m2": 7.54, "asymmetry": 0.81, "isotope": "101Ru", "quadrupole_coupling_size_MHz": 83.9, "highest_NQR_line_MHz": 22.9}, "Ga": {"Vzz_1e21_V_per_m2": 1.25, "asymmetry": 0.0, "Vzz_axis": "along c", "isotope": "69Ga", "quadrupole_coupling_size_MHz": 5.17, "highest_NQR_line_MHz": 2.59}, "B": {"Vzz_1e21_V_per_m2": 1.92, "asymmetry": 0.0, "isotope": "11B", "quadrupole_coupling_size_MHz": 1.88, "highest_NQR_line_MHz": 0.941}}}, "ground_state": {"method": "r²SCAN", "program": "dft", "energy_above_hull_meV_per_atom": 0, "magnetic_order": "none"}, "notes_on_the_results": {"notes": ["By Löwdin's projections, Ga's p orbital along the axis of Vzz holds 0.68 electrons, and the two across it 0.66 each on average. These counts move charge from anions to cations, so they compare only between sites with like neighbours, and to about 0.03 electron. In our tests an imbalance of under 0.2 electron followed the gradient poorly.", "At Ba, Ru and B, a coarser mesh of k-points may change the gradient by up to a quarter, or by 0.04 × 10²¹ V/m² where it is small.", "Where the asymmetry is near 1, Vzz's sign and axis say little."]}, "run_times": {"this_property": ["r²SCAN single point with electric field gradients (6 atoms, 3,528 k-points): 11 s on 16 vCPUs (AMD EPYC).", "r²SCAN single point with electric field gradients (6 atoms, 1,694 k-points): 19 s on 4 vCPUs (AMD EPYC).", "r²SCAN single point (6 atoms, 810 k-points): 15 s on 4 vCPUs (AMD EPYC).", "Together these used 5.2 vCPU-minutes."]}}